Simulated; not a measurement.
{"step": "H2O2* → OOH* + H*", "covered_by": "CH2CHCH2*, 3 in the cell, or 3.0 a nm²", "face": "Rh(111)", "about": "Part of a network of reactions for the thermal atomic layer deposition of Rh on itself. The slab was cut from the crystal at rev-vdW-DF2's lattice (a = 3.811 Å), and is 6.6 Å thick, with its lowest 50% of atoms held. In rev-vdW-DF2's tests of this slab with Cl, CO and an adatom, a finer k-mesh than the energies' moved an energy of adsorption by up to 0.01 eV (0.6%), a wider cell (where the site was the same) by 0.04 eV (2.1%), and more held layers by 0.06 eV (3.0%), where the percentages are of those energies' mean size. The clean slab has no moment in rev-vdW-DF2, but r²SCAN+rVV10 has a magnetic state that is 3 meV an atom lower, which isn't used.", "method": "Plane-wave PAW DFT in our DFT code. rev-vdW-DF2 made the structures and vibrations, from starts that learned potentials proposed, and r²SCAN+rVV10, optB88-vdW and RPBE are single points on those structures. optB88-vdW is close kin to rev-vdW-DF2, so their agreement shows little. RPBE has no dispersion, so it binds large fragments too weakly, to the slab and to each other. A star marks what is adsorbed. Energies are electronic, with no zero-point energy unless they say so. PET-MAD ran with D3 dispersion. The slab is Rh64, with its lowest 32 atoms held, in a cell of 1.01 nm² by 22.5 Å, with a dipole correction. Its k-mesh is 2×2 shifted for structures and 3×3 shifted for energies, which are extrapolated from a Gaussian smearing of 0.2 eV. Each energy had a search for lower electronic states. rev-vdW-DF2's also tested for a magnet, and the other methods have spin only where it found one. In a bond or a structure the slab's atoms are marked (s) and the layer's (l), and z is from the slab's highest atom under the layer alone. Atoms count as bonded within 1.22 times the sum of their covalent radii plus 0.1 Å, and hollows of different stacking aren't told apart. Wavenumbers are with the slab held still, so by the reduced mass the stretch of a bond to one of its atoms is too low, by up to about half where that atom is much the lighter. The layer is held still too, so the stretch of a heavy atom's bond to one of its light atoms can be several times too low. The layer's copies are spectators, and whatever the equation names is added to them. Every structure has that same count, which stay whole on the slab but are arranged anew, and its energy is taken against the layer alone, as its own search arranged it, which needn't be the lowest way. What is added can squeeze the spectators into the rest of a small cell, which can cost more than on a wide face at this coverage. Only a metal atom that is added, bare or in a complex, may bond to spectators, and not if one of its ligands is their like. Any other bond to one counts as another species, and so as another step. Whether such a layer would form, or last at a process's temperature, isn't tested here. Each reactant and product is at its lowest found, in a cell of its own with the whole layer.", "the_layer_alone_in_rev-vdW-DF2": {"copies_by_their_bonds": {"C to 1 Rh (×3)": 3}}, "search": "The learned potential PET-MAD began 18 scans and 40 guesses with the bonds half made, tried tops in 64 further arrangements of the spectators, and refined the lowest. DFT tried 4 of its lowest paths, and a lower one may exist. Moves between sites, of the spectators too, are taken to be faster than the step.", "known_errors": ["Against 15 barriers of small molecules on Ru, Rh, Ir and NiAl, derived from measurements (three are those of functionals that match molecular beams, one of them RPBE), the mean absolute error was 0.41 eV (46% of the mean size) in rev-vdW-DF2, 0.50 (55%) in r²SCAN+rVV10, 0.35 (39%) in optB88-vdW and 0.16 (18%) in RPBE. On average rev-vdW-DF2 put the 7 from the gas 0.56 eV (77%) too low, the 5 splittings on the surface 0.29 eV (31%) too low and the 3 recombinations 0.28 eV (22%) too high. In rev-vdW-DF2, 29 differences between them of over 0.2 eV (0.87 on average) were 58% off, and 86% had the right sign. So rev-vdW-DF2 missed our pass mark (0.2 eV and 25%, with differences under 50% off and 85% right in sign). RPBE met it. Trends between faces are barely tested. No measured case had a halogen, a precursor or a large ligand, or was on Mo or a silicide.", "That check is of clean faces. Among spectators only two values were checked, water's binding among O on Ru and CO's barrier to burning among O on Rh (with 0.44 of a layer, against the measured 0.5), and the mean absolute error was 0.18 eV (20% of the mean size) in rev-vdW-DF2, 0.33 (37%) in r²SCAN+rVV10, 0.18 (21%) in optB88-vdW and 0.27 (30%) in RPBE. These are too few for a pass.", "A lower arrangement may exist. A fragment that is no step's reactant has seldom had such a start.", "Of 161 random states and tops on covered faces, a search twice as long from another seed found one lower by over 0.1 eV for 29 (18%), by 1.12 eV at most, and only a higher one for 25. It found one for 1 of the 2 that had none.", "In 14 random cases with no spin in the narrower cells, VASP's r²SCAN+rVV10 gave the saddles' heights over their two ends within 0.008 eV of this program's on average (1.0% of their mean size), and 0.04 eV at worst."], "outcome": "The top is a saddle that was converged on DFT's forces, with a negative curvature along its mode. DFT relaxations from its two sides gave the structures before and after it. Those could stop at 0.05 eV/Å, so either may be a shelf and no true minimum.", "top_above_the_reactants_eV": {"covered": {"rev-vdW-DF2": 0.47, "r²SCAN+rVV10": 0.52, "optB88-vdW": 0.5, "RPBE": 0.61, "range": "0.14 eV, 27% of their mean size (0.05 eV without RPBE)"}}, "top_above_the_free_molecule_eV": {"covered": {"rev-vdW-DF2": -0.13, "r²SCAN+rVV10": -0.24, "optB88-vdW": -0.14, "RPBE": 0.83, "range": "1.07 eV, 319% of their mean size (0.11 eV without RPBE)", "signs": "differ, but only by RPBE's"}}, "rates": {"about": "By transition-state theory, at kT/h over the highest in free energy of the top and the two sides, with no tunnelling, diffusion or count of equivalent paths. Where two fragments meet, a constant is per site, and is to be multiplied by both coverages. The adsorbate's atoms vibrate harmonically on a rigid slab, with imaginary modes and those under 50 cm⁻¹ raised to that, which understates the entropy of what is loosely bound. They leave out the layer's own vibrations and the entropy of its arrangements. The products apart have no energy here, so no rise to them is counted.", "°C": [200, 300, 400], "forward": {"rev-vdW-DF2_zero_point_change_to_the_top_eV": -0.19, "rev-vdW-DF2_prefactor_over_the_top_at_300_°C_per_s": "3.1e+12", "log10_rate_constant_per_s": {"rev-vdW-DF2": [9.5, 10.1, 10.5], "r²SCAN+rVV10": [9.0, 9.6, 10.1], "optB88-vdW": [9.2, 9.8, 10.2], "RPBE": [8.0, 8.8, 9.4], "range": [1.5, 1.3, 1.1], "range_without_RPBE": [0.5, 0.5, 0.4]}}, "from_the_gas": {"about": "Of an ideal gas that is trapped at every collision, and then either leaves or takes this step, on 15 sites a nm². It assumes a free way to where the path begins, which may be a ready hole in the layer, so the real chance may be orders of magnitude lower.", "collisions_per_site_and_s_at_10_Pa": [14000.0, 13000.0, 12000.0], "log10_chance_per_collision_if_the_way_in_is_free": {"rev-vdW-DF2": [-0.6, -1.0, -1.2], "r²SCAN+rVV10": [-0.1, -0.3, -0.5], "optB88-vdW": [-0.5, -0.9, -1.1], "RPBE": [-10.6, -9.3, -8.3], "range": [10.5, 9.0, 7.8], "range_without_RPBE": [0.5, 0.7, 0.7]}}}, "in_rev-vdW-DF2": {"apart": {"H2O2*": "O to 1 Rh", "H*": "H to 3 Rh"}, "along_the_path": {"before": {"eV_against_the_top_on_the_structures_mesh": -0.46, "parting_O1–H2_Å": 0.99, "bonded": "O to 1 Rh"}, "top": {"eV_against_the_top_on_the_structures_mesh": 0.0, "parting_O1–H2_Å": 1.48, "bonded": "O to 1 Rh; H to 1 Rh"}, "after": {"eV_against_the_top_on_the_structures_mesh": -0.24, "parting_O1–H2_Å": 2.96, "bonded": "O to 1 Rh; H to 1 Rh"}}, "at_the_top": {"bonds_to_the_slab_Å": {"O1–Rh(s)": [2.1], "H2–Rh(s)": [1.71]}, "own_bonds_Å": {"O1–O3": 1.47, "O3–H4": 1.0}, "bader_charge_e": -0.35, "bader_charges_e": {"O1": -0.44, "H2": 0.16, "O3": -0.57, "H4": 0.49}, "work_function_eV": {"the_layer_alone": 4.13, "with_it": 4.6}, "wavenumbers_cm-1": "559i 107 119 224 232 303 384 618 754 987 1296 3095", "to_the_nearest_spectators_Å": ["O3–H(l) 2.43", "O3–H(l) 2.45", "O1–H(l) 2.45"], "structure_Å": "O1 0.00 0.00 1.93; H2 -1.29 -0.07 1.21; O3 0.31 -1.27 2.60; H4 0.56 -1.85 1.82; Rh(s) 0.44 0.05 -0.12; Rh(s) -2.28 0.05 -0.18; H(l) -1.90 -2.18 2.21; H(l) 2.41 -0.01 2.40; H(l) -0.26 2.39 2.40"}}, "notes": ["OOH* has no energy on this layer, as no state was found in which both stay whole, with no bond between them that would count as another species.", "The clean face's top is no saddle.", "In RPBE the reactant lies above the free molecule at this structure, so barriers and rates from that state mean little there."], "doubts": ["The barrier to getting through the layer from the gas has no estimate here, and may be what limits this step.", "Some of these results are doubtful; see the notes after them."], "notes_on_the_results": {"doubts": ["In rev-vdW-DF2 1 of 3 starts of H2O2* on the clean face didn't stay as they were. The lowest of those became 2 OH*, 2.79 eV below the given state, which may be short-lived."]}, "run_times": ["a search for a fragment's layers with the learned potential PET-MAD (136 atoms): 3,012 s on 16 vCPUs (AMD EPYC).", "anneals by molecular dynamics, and relaxations with a learned potential, and not DFT (88 atoms): 107 s on one shared H100.", "relaxations with a learned potential, and not DFT (88 atoms): 1 s on one shared H100.", "rev-vdW-DF2 relaxation of a slab in our DFT code, 5 runs (88 atoms): 83 to 122 s each on 16 vCPUs (AMD EPYC).", "rev-vdW-DF2 single point on a slab in our DFT code, with a search for lower electronic states, 4 runs (88 to 92 atoms): 24 to 679 s each on 16 vCPUs (AMD EPYC, Intel Xeon).", "a search for a fragment's poses with the learned potential PET-MAD (68 atoms): 229 s on 16 vCPUs (AMD EPYC).", "a search for a step's saddles with the learned potential PET-MAD, 2 runs (68 to 92 atoms): 1,258 to 1,823 s each on 16 vCPUs (AMD EPYC, Intel Xeon).", "a search for a fragment's poses among spectators with the learned potential PET-MAD (92 atoms): 408 s on 16 vCPUs (AMD EPYC).", "rev-vdW-DF2 search for a saddle and its ends in our DFT code, with the learned potential PET-MAD choosing the steps (92 atoms): 1,583 s on 16 vCPUs (Intel Xeon).", "r²SCAN+rVV10 single point on a slab in our DFT code, with a search for lower electronic states, 2 runs (88 to 92 atoms): 127 to 242 s each on 16 vCPUs (AMD EPYC, Intel Xeon).", "optB88-vdW single point on a slab in our DFT code, with a search for lower electronic states, 2 runs (88 to 92 atoms): 59 to 74 s each on 16 vCPUs (AMD EPYC).", "RPBE single point on a slab in our DFT code, with a search for lower electronic states, 2 runs (88 to 92 atoms): 41 to 128 s each on 16 vCPUs (AMD EPYC, Intel Xeon).", "rev-vdW-DF2 force constants of an adsorbate by finite differences in our DFT code (92 atoms): 624 s on 16 vCPUs (Intel Xeon)."]}